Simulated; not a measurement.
{"formula": "Cs3Rb3CdBr8", "space_group": "R-3m", "property": "spin–orbit splittings at the band edges", "method": {"name": "r²SCAN with spin–orbit coupling", "program": "dft", "known_error": "In our tests on 11 semiconductors with no atom heavier than tellurium, r²SCAN's split-off energies were typically 5% under the measured ones (in Carrier and Wei, arXiv:cond-mat/0403409), while its gaps are usually too narrow, and its spin splittings have had only one test against measurement (Sakano et al., arXiv:1205.3005)."}, "notes": ["The bands, and so the gap, were made self-consistent with spin–orbit coupling, with no atom moved.", "The crystal has an inversion, which with time reversal keeps every level twofold, so no band's spins are split.", "Coordinates of k are in the reciprocal axes of the conventional cell.", "The remaining notes are on the crystal's structure and ground state.", "The gap of a halide in r²SCAN+rVV10 is typically 25 to 35% too narrow, by our tests."], "structure": {"cell": {"a": 9.635, "c": 24.693}, "sites": [["Cs", "9d", 0.5, 0, 0.5], ["Rb", "9e", 0.5, 0, 0], ["Cd", "3a", 0, 0, 0], ["Br", "6c", 0, 0, 0.2556], ["Br", "18h", 0.1391, 0.8609, 0.0654]], "relaxed_in": "r²SCAN+rVV10", "starting_structure": "a calculated one from the Alexandria database"}, "values": {"r²SCAN_gap_without_the_coupling_eV": 4.0, "r²SCAN_gap_with_the_coupling_eV": 3.87, "valence_top_at": "zone-boundary point k = (0, 0.5, 1)", "conduction_bottom_at": "Γ", "valence_spin_splitting_meV": 0, "valence_spin_splitting_coefficient_α_eV_Å": 0, "conduction_spin_splitting_meV": 0, "conduction_spin_splitting_coefficient_α_eV_Å": 0}, "ground_state": {"method": "r²SCAN+rVV10", "program": "dft", "energy_above_hull_meV_per_atom": 54, "magnetic_order": "none"}, "notes_on_the_results": {"notes": ["Without the coupling, neither edge is a threefold level that lies clear of the other bands, so no split-off energy is given."]}, "run_times": {"this_property": ["r²SCAN single point, 2 runs (15 atoms): 12 s (16 k-points) and 25 s (4×4×4 k-mesh) on 4 vCPUs (Intel Xeon).", "r²SCAN single point with band energies, 2 runs (15 atoms, 16 k-points): 11 s (bands at 22 k-points) and 12 s (bands at 26 k-points) on 16 vCPUs (Intel Xeon).", "r²SCAN+SOC single point with band energies (15 atoms, 16 k-points, with a search for the band edges over many further k-points): 25 s on 16 vCPUs (Intel Xeon).", "Together these used 15 vCPU-minutes."]}}